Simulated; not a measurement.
{"formula": "CaTi2O5", "space_group": "Cmcm", "property": "spin–orbit splittings at the band edges", "method": {"name": "r²SCAN with spin–orbit coupling", "program": "dft", "known_error": "In our tests on 11 semiconductors with no atom heavier than tellurium, r²SCAN's split-off energies were typically 5% under the measured ones (in Carrier and Wei, arXiv:cond-mat/0403409), while its gaps are usually too narrow, and its spin splittings have had only one test against measurement (Sakano et al., arXiv:1205.3005)."}, "notes": ["The bands, and so the gap, were made self-consistent with spin–orbit coupling, with no atom moved.", "The crystal has an inversion, which with time reversal keeps every level twofold, so no band's spins are split.", "Coordinates of k are in the reciprocal axes of the conventional cell.", "The remaining notes are on the crystal's structure and ground state.", "In a wide-gap oxide of Ti, V, Nb, Ta, Mo or W, the gap in r²SCAN is typically 0 to 15% below the measured edge of absorption, by our tests."], "structure": {"cell": {"a": 3.682, "b": 10.386, "c": 10.536}, "sites": [["Ca", "4c", 0, 0.1997, 0.25], ["Ti", "8f", 0, 0.1238, 0.5665], ["O", "4c", 0, 0.8196, 0.25], ["O", "8f", 0, 0.0449, 0.105], ["O", "8f", 0, 0.3174, 0.0553]], "relaxed_in": "r²SCAN", "starting_structure": "a calculated one from the Open Quantum Materials Database"}, "values": {"r²SCAN_gap_without_the_coupling_eV": 3.19, "r²SCAN_gap_with_the_coupling_eV": 3.19, "valence_top_at": "near k = (0.31, 0, 0)", "conduction_bottom_at": "Γ", "valence_spin_splitting_meV": 0, "valence_spin_splitting_coefficient_α_eV_Å": 0, "conduction_spin_splitting_meV": 0, "conduction_spin_splitting_coefficient_α_eV_Å": 0}, "ground_state": {"method": "r²SCAN", "program": "dft", "energy_above_hull_meV_per_atom": 74, "magnetic_order": "none"}, "notes_on_the_results": {"notes": ["Without the coupling, neither edge is a threefold level that lies clear of the other bands, so no split-off energy is given.", "The remaining notes are on the crystal's structure and ground state.", "The crystal lies 74 meV per atom above another structure of this formula, one built by analogy with a form of CaGe₂O₅, in space group Pbam."]}, "run_times": {"this_property": ["r²SCAN+SOC single point with band energies (16 atoms, 48 k-points, with a search for the band edges over many further k-points): 13 s on 16 vCPUs (AMD EPYC)."]}}